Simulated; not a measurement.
{"film": "amorphous In–Ga oxide (In:Ga = 1:1)", "defect": "an added H₂ molecule", "method": "Plane-wave PAW DFT in our DFT code, at the one k-point (¼, ¼, ¼) and at the film's own fixed lattice. r²SCAN found the structures, with the middle of a smooth cutoff at 330 eV in the searches and then at 540 eV. HSE06, DD-PBE0 and HISS are single points at those structures, at 510 eV. DD-PBE0 has 1/ε∞ = 0.275 of exact exchange, by the film's calculated ε∞, and HISS is a double range-separated hybrid. An even number of electrons was relaxed without spin, and then tested for a lower magnetic state in r²SCAN, but in the hybrids only at saddles with a narrow gap. \"HSE06, relaxed\" is no single point, but has each structure converged again in HSE06. At each charge DFT relaxed starting structures about the site, and for a full shell that stayed there a learned potential proposed more. The lowest form at the site was taken, which needn't be the lowest in the cell. Where hops were searched, it then settled, step by step, into any lower minimum that it reaches with its electrons kept, either over less than 0.2 eV or, if that minimum is no hop away, by a way no higher than its lowest hop. Values are for the settled form unless they say otherwise. Only intact H₂ was searched, and a split pair may lie lower. Its turning is treated as a harmonic vibration, which is crude in a wide void. A formation energy has the Fermi level at the conduction edge, counts O from ½O₂ and H from ½H₂ at rest, and has Kumagai and Oba's correction for a charge's images. A level (q/q′) is the Fermi level at which those charges tie. Levels are counted from the same method's conduction edge in the perfect cell, with its atoms at rest, so a negative one is in the gap and a positive one in the band. A hop moves an O or H by over 1.5 Å to another site, or changes what an H is bonded to. It keeps any trapped electrons at every minimum and saddle on its way, and in r²SCAN has a barrier back of at least 0.15 eV. Its barrier is r²SCAN's highest saddle over the start, with no zero-point energy or correction for images. Where it has several, those within 0.1 eV of that one were tested too, and some lower ones, as where its prefactor is large. Its rate adds the waiting time over any of them that lengthens the wait by a quarter or more in some method. An untested one may still be the slowest. A rate is along that one way, and counts no time in any minimum but the start. A hop's end may fall further. A single hop may be undone, so these aren't the activation energies of diffusion. Rates are from harmonic transition-state theory with quantum modes and no thermal expansion, times Skodje and Truhlar's tunnelling factor for a parabolic barrier. A prefactor is one saddle's rate divided by exp(−barrier/kT), so it includes the zero-point energy, which the barrier leaves out. Every method's rate has r²SCAN's prefactor, in which any other mode within 15 cm⁻¹ of zero counts as 15. A site that has no such form, as one that traps nothing, has no value. A hop is a site's lowest of its sort in r²SCAN, even where the defect would sooner ionise. A site has no value where none of that sort was converged, and may have none where its search suggests a lower one, so those that have one needn't be typical. Nor has it one in a method in which the hop is shallow, with a filled level at its start or a counted saddle over the conduction edge or within 0.3 eV of it. Two sites of a cell that give the same values, as where they lead to one form, count once. Each quantity is over the sites that have it in all the methods shown, and a method that lacks over a fifth of its sites isn't shown. Sites are grouped by the metals about the vacant site, the hydroxyl's O or the hydride, and for a level about the O that was taken out.", "film's_making": "The film is modelled by 8 cubic, periodic and stoichiometric cells of 180 atoms, with no surface and no hydrogen of their own. A learned potential cooled each from a melt, at 10 K/ps from 1,900 to 700 K, at no pressure. r²SCAN relaxed the cells to zero pressure, though a cube keeps a shear stress of about 1 GPa, and aged them: it put a vacancy (neutral, and +2) or a proton at each O, or a hydride beside each metal atom, relaxed, undid that and relaxed again, and kept any form that was over 0.04 eV lower with no O–O or metal–metal bond. A wider search can still find lower ones. A sputtered or ALD film isn't made so, and its structure may differ.", "known_errors": {"levels": "At 34 sites r²SCAN's search was repeated with twice the effort and another seed. Of their 60 forms, 49 kept their energy within 0.05 eV. Seven came out lower, by up to 0.4 eV (about 30% of r²SCAN's gap), and four higher, by up to 0.75. Forms in five compositions were relaxed again in cells eight times as large, in r²SCAN at the lower cutoff and with no new search. Some bare vacancies then gave their electrons to the band, and fell by 0.4 to 1.5 eV (30% of r²SCAN's gap or more), so the small cell can hold forms that a film wouldn't. They were all three neutral ones whose filled level lay within 0.3 eV of the conduction edge, three of 13 from there to 0.7, and seven of nine at +1 within 0.6, but none of 13 deeper forms. With electrons kept at the defect, 39 levels moved by 0.05 eV (root mean square; 4% of that gap), and 81 formation energies by 0.06, but 20 others, in which more than five atoms move over 0.5 Å, by 0.18 (15%). At the same structures, 16 r²SCAN levels differed in VASP by 0.04 eV, and 40 formation energies by 0.07 (root mean squares; 3 and 5% of the gap). From each method's conduction edge, 29 levels lay on average 0.57 eV higher in r²SCAN than in the RPA with G₀W₀'s edge, and 0.40 higher in HSE06 (19 and 14% of G₀W₀'s gap). DD-PBE0's and HISS's differed from the RPA's by 2 and 5% of it (root mean squares), though their gaps are 17% wider.", "hops": "At 34 sites r²SCAN's search was repeated with twice the effort and another seed. Of their 50 lowest barriers, 37 stayed within 0.05 eV. The rest moved by a median of 24%, and three several-fold, mostly as the defect began in another form. At the full cutoff and with opposite finite differences, 12 hops' r²SCAN prefactors moved by 0.08 of a decade (root mean square; 20%), but the harmonic approximation itself wasn't tested. Converged again in cells eight times as large, in r²SCAN at the lower cutoff, 61 barriers moved by 0.10 eV (root mean square; 12% of their mean), and most where the defect rearranges the film widely. Nine more had saddles whose filled level lay over r²SCAN's conduction edge or within 0.3 eV of it, and at least four of those ionised. Even with their electrons kept at the defect, the nine fell by 25% on average (17% in HSE06 at those structures), and two by over 75%. At the same structures, 31 r²SCAN barriers differed in VASP by 0.05 eV (root mean square; 6%). Against the RPA at the same structures, 36 barriers of defects with H were on average 12% lower in r²SCAN, and 7 to 8% in HSE06 and DD-PBE0, while HISS's scattered by 12%. For 24 of bare vacancies, the root mean square difference was 5% in HSE06 and DD-PBE0, 10% in r²SCAN and 14% in HISS."}, "lab_check": {"levels": "We found no measured energy of H₂ in such a film, so that is unchecked. In crystalline ZnO, r²SCAN's harmonic H–H stretch was 1.4% under the one that measured lines imply.", "hops": "We found no measured barrier or rate that is known to be this defect's, so these values are unchecked. Models of films' anneals and transistors' drift that were built on like calculations have missed their tests against measurements."}, "density_g/cm³": 6.02, "sites": "8 in 8 cells, each chosen beside its cell's widest void", "mean_gap_eV": {"r²SCAN": 1.61, "HSE06": 2.66, "DD-PBE0": 3.6, "HISS": 3.63, "HSE06, relaxed": 2.71}, "the formation energy at charge 0, where H₂ stays whole, in eV": {"sites": 7, "mean": {"r²SCAN": 0.19, "HSE06": 0.29, "DD-PBE0": 0.28, "HISS": 0.23, "HSE06, relaxed": 0.3}, "standard_deviation": {"r²SCAN": 0.18, "HSE06": 0.18, "DD-PBE0": 0.18, "HISS": 0.19, "HSE06, relaxed": 0.18}, "least": {"r²SCAN": 0.01, "HSE06": 0.12, "DD-PBE0": 0.11, "HISS": 0.06, "HSE06, relaxed": 0.12}, "most": {"r²SCAN": 0.45, "HSE06": 0.58, "HISS": 0.59, "HSE06, relaxed": 0.58}}, "the barrier of the lowest hop found at charge 0 (from H₂ to one H on metal and a hydroxyl), in eV": {"sites": 7, "mean": {"HSE06": 0.53, "DD-PBE0": 0.54, "HSE06, relaxed": 0.53}, "standard_deviation": {"r²SCAN": 0.12, "HSE06": 0.11, "DD-PBE0": 0.13, "HSE06, relaxed": 0.11}, "least": {"r²SCAN": 0.39, "HSE06": 0.39, "DD-PBE0": 0.39, "HSE06, relaxed": 0.4}, "most": {"r²SCAN": 0.76, "HSE06": 0.74, "DD-PBE0": 0.75, "HISS": 0.91, "HSE06, relaxed": 0.73}}, "log10 of the rate per second of the lowest hop found at charge 0 (from H₂ to one H on metal and a hydroxyl), at 100 °C": {"sites": 7, "mean": {"r²SCAN": 4.4, "HSE06": 4.9, "DD-PBE0": 4.8, "HISS": 3.8, "HSE06, relaxed": 4.9}, "standard_deviation": {"r²SCAN": 1.6, "HSE06": 1.2, "DD-PBE0": 1.3, "HISS": 1.8, "HSE06, relaxed": 1.2}}, "log10 of the rate per second of the lowest hop found at charge 0 (from H₂ to one H on metal and a hydroxyl), at 250 °C": {"sites": 7, "mean": {"r²SCAN": 6.6, "HSE06": 6.9, "DD-PBE0": 6.9, "HISS": 6.2, "HSE06, relaxed": 6.9}, "standard_deviation": {"r²SCAN": 1.0, "HSE06": 0.8, "DD-PBE0": 0.8, "HISS": 1.2, "HSE06, relaxed": 0.7}}, "log10 of the rate per second of the lowest hop found at charge 0 (from H₂ to one H on metal and a hydroxyl), at 400 °C": {"sites": 7, "mean": {"r²SCAN": 7.8, "HSE06": 8.0, "DD-PBE0": 8.0, "HISS": 7.5, "HSE06, relaxed": 8.0}, "standard_deviation": {"r²SCAN": 0.7, "HSE06": 0.5, "DD-PBE0": 0.6, "HISS": 0.8, "HSE06, relaxed": 0.5}}, "the barrier of the lowest hop found at charge 0 (H₂ moves to another place), in eV": {"sites": 7, "mean": {"r²SCAN": 0.95, "HSE06": 0.93, "DD-PBE0": 0.93, "HISS": 0.96, "HSE06, relaxed": 0.93}, "standard_deviation": {"r²SCAN": 0.39, "HSE06": 0.4, "DD-PBE0": 0.4, "HISS": 0.45, "HSE06, relaxed": 0.39}, "least": {"r²SCAN": 0.36, "HSE06": 0.34, "DD-PBE0": 0.33, "HISS": 0.31, "HSE06, relaxed": 0.34}, "most": {"r²SCAN": 1.57, "HSE06": 1.52, "DD-PBE0": 1.52, "HISS": 1.55, "HSE06, relaxed": 1.51}}, "log10 of the rate per second of the lowest hop found at charge 0 (H₂ moves to another place), at 100 °C": {"sites": 6, "mean": {"r²SCAN": -0.9, "HSE06": -0.6, "DD-PBE0": -0.6, "HISS": -0.8, "HSE06, relaxed": -0.6}, "standard_deviation": {"r²SCAN": 6.1, "HSE06": 6.1, "DD-PBE0": 6.2, "HISS": 6.7, "HSE06, relaxed": 6.1}}, "log10 of the rate per second of the lowest hop found at charge 0 (H₂ moves to another place), at 250 °C": {"sites": 6, "mean": {"r²SCAN": 2.8, "HSE06": 3.1, "DD-PBE0": 3.1, "HISS": 3.0, "HSE06, relaxed": 3.1}, "standard_deviation": {"r²SCAN": 4.4, "HSE06": 4.4, "DD-PBE0": 4.5, "HISS": 4.9, "HSE06, relaxed": 4.4}}, "log10 of the rate per second of the lowest hop found at charge 0 (H₂ moves to another place), at 400 °C": {"sites": 6, "mean": {"r²SCAN": 4.9, "HSE06": 5.1, "DD-PBE0": 5.1, "HISS": 5.0, "HSE06, relaxed": 5.1}, "standard_deviation": {"r²SCAN": 3.5, "HSE06": 3.5, "DD-PBE0": 3.5, "HISS": 3.8, "HSE06, relaxed": 3.5}}}